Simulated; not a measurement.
{"material": "amorphous Ge₃₆Se₃₆Te₂₈", "nominal_atomic_percent": {"Ge": 36.0, "Se": 36.0, "Te": 28.0}, "how_its_cells_were_made": "A learned potential (a NEP) cooled 6 melts of about 100 atoms (starting temperature 1200 K) at 0.7 K/ps, under 0.3 GPa, and another, PET-MAD, annealed them. VASP, in r²SCAN+rVV10 without spin, then relaxed each glass's atoms and volume at 0 K. The melts were cooled under a load, which was chosen to bring six trial glasses near their measured densities. So fast a quench leaves more disorder than a real glass has, and the composition may really crystallise or unmix.", "cell": "Number 2 of 6. One cell's values scatter about the glass's.", "atoms_in_the_cell": {"Ge": 36, "Se": 36, "Te": 28}, "structure": {"method": "A learned potential's quench, last relaxed in r²SCAN+rVV10 by our DFT code.", "cubic_cell_side_angstrom": 14.562, "positions_angstrom": {"Ge": [[10.44, 5.34, 5.46], [7.96, 11.92, 8.33], [11.27, 2.7, 11.91], [10.64, 10.98, 12.69], [13.44, 1.41, 5.93], [9.27, 14.15, 1.25], [5.3, 13.49, 5.99], [1.21, 7.15, 12.78], [13.8, 12.84, 4.37], [6.46, 9.99, 8.0], [14.07, 0.88, 10.36], [13.84, 12.83, 7.91], [12.39, 1.59, 0.49], [3.22, 4.69, 0.9], [7.67, 3.39, 10.98], [5.09, 4.93, 8.87], [9.65, 7.73, 14.3], [5.13, 7.73, 1.45], [3.88, 2.28, 3.71], [1.31, 5.52, 9.33], [3.79, 11.7, 9.32], [2.54, 5.63, 3.05], [10.03, 0.5, 11.53], [8.13, 7.28, 8.08], [7.41, 7.06, 2.08], [6.2, 0.09, 10.1], [14.17, 9.95, 5.95], [10.74, 9.46, 6.99], [2.33, 13.42, 2.17], [12.83, 9.0, 13.86], [8.26, 11.31, 2.38], [10.07, 2.44, 3.44], [2.87, 10.67, 13.35], [5.61, 6.48, 5.4], [4.7, 11.37, 2.06], [14.2, 6.4, 5.39]], "Se": [[13.44, 3.09, 10.95], [12.04, 7.26, 5.12], [0.5, 8.65, 14.55], [8.35, 1.7, 1.91], [7.45, 8.7, 6.2], [10.41, 7.34, 8.39], [0.95, 11.94, 6.09], [7.24, 5.5, 3.81], [10.87, 4.63, 3.12], [7.74, 12.5, 0.37], [5.32, 9.86, 0.31], [4.43, 2.69, 1.39], [12.89, 10.54, 4.07], [3.55, 7.82, 3.23], [11.4, 3.52, 14.2], [4.23, 10.44, 7.31], [13.03, 9.71, 7.98], [5.95, 5.02, 11.1], [4.41, 13.96, 8.57], [11.83, 6.88, 14.27], [7.54, 1.83, 9.14], [8.92, 9.13, 12.65], [8.23, 5.89, 0.17], [10.11, 11.16, 8.79], [6.31, 11.06, 3.77], [12.2, 13.75, 6.18], [11.69, 10.68, 0.47], [3.44, 4.37, 4.87], [7.73, 13.41, 6.53], [12.6, 9.73, 11.65], [4.52, 13.57, 1.21], [7.74, 12.9, 10.49], [4.63, 6.18, 14.3], [1.19, 8.18, 5.75], [1.44, 11.28, 9.39], [2.53, 11.16, 2.98]], "Te": [[3.79, 2.77, 8.34], [7.15, 4.93, 7.25], [2.42, 3.45, 10.6], [1.83, 0.06, 11.47], [3.23, 8.54, 11.85], [10.16, 12.86, 3.31], [1.13, 4.65, 13.86], [14.55, 4.56, 7.24], [6.62, 8.3, 9.95], [14.11, 6.87, 10.73], [9.88, 4.7, 10.91], [9.37, 1.93, 5.87], [4.92, 11.31, 11.6], [1.71, 0.78, 3.86], [5.86, 1.51, 5.19], [12.13, 13.74, 10.38], [3.4, 6.86, 8.46], [9.41, 8.84, 2.21], [11.58, 3.2, 7.01], [0.29, 1.28, 14.32], [7.4, 2.1, 13.23], [11.09, 14.14, 13.87], [14.56, 5.4, 3.01], [0.84, 12.05, 11.77], [12.21, 1.0, 3.03], [5.09, 0.96, 12.3], [0.28, 13.2, 0.54], [0.62, 0.79, 7.99]]}}, "density": {"method": "The volume that VASP's r²SCAN+rVV10 gave after the learned potential's quench.", "known_error": "It was about 4% under the measured density in 32 chalcogenide glasses and films.", "g_per_cm3": 4.86}, "thermal_conductivity": {"method": "Calculated by the harmonic theory of Allen and Feldman, in r²SCAN+rVV10 without spin, by our plane-wave PAW DFT code. That relaxed the cell's atoms again at its volume, to 0.003 eV/Å, and found its force constants by perturbation theory, at 300 eV and Γ. They were interpolated to 4×4×4 wavevectors, with the long-ranged forces of the Born charges. A mode's diffusivity sums its couplings to the others by the heat flux, and we gave that sum's delta function a Gaussian's standard deviation of 0.36 meV, which is four spacings of the lower half of the modes. The modes have Bose–Einstein statistics, and the structure is frozen at every temperature. Anharmonicity, the long free paths of sound waves, any electrons' heat and a film's interfaces are left out.", "known_error": "It usually reads low, and it failed its check on changes. For about 35 chalcogenide glasses and films at room temperature, it gave a median of about 0.75 of the measured value, and 0.6 to 1.15 for eight in ten. Most bulk selenides read about 0.7, as did Ge₂Sb₂Te₅, the best-measured film, while one laboratory's films and two Te-rich glasses mostly read high. It followed the changes among bulk Ge–Ga–Se glasses, but among like tellurides it did worse than assuming none. Other temperatures are unchecked, and many such glasses soften or crystallise below 600 K.", "at_300_k_w_per_m_k": 0.14, "along_x_y_and_z_at_300_k_w_per_m_k": [0.148, 0.154, 0.117], "by_temperature_w_per_m_k": {"100 K": 0.129, "150 K": 0.135, "200 K": 0.138, "250 K": 0.139, "300 K": 0.14, "400 K": 0.141, "500 K": 0.141, "600 K": 0.141}}, "dielectric_response": {"method": "Perturbation theory in r²SCAN+rVV10 by our DFT code, on one shifted k-point, with the ions' part from the harmonic modes at Γ. One soft mode can dominate that part in a cell.", "known_error": "These weren't checked against measurements, and defect levels in a quenched cell's gap can inflate them. In 99 chalcogenide cells the electronic constant was a median 6% above that of a method in VASP, and the static one 9%. In this cell, the program warned that the k-points may be too few for this response.", "electronic_dielectric_constant": 10.3, "static_dielectric_constant": 16.2, "mean_born_charges_e": {"Ge": 2.2, "Se": -1.65, "Te": -0.71}}, "run_times": ["r²SCAN+rVV10 relaxation, perturbation theory with a field and Allen–Feldman sums in our DFT code (100 atoms): 1,209 s on 16 vCPUs (AMD EPYC)."]}